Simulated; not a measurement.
{"formula": "ScZrPt2", "space_group": "Cmcm", "property": "plasma frequency and Fermi velocity", "method": {"name": "r²SCAN", "program": "The DFT code and BoltzTraP2 26.3.1", "known_error": "In our tests on 28 metals, its plasma frequencies missed the measured ones by 13% in the median and were mostly too high, most of all in the magnets Fe and FeSn, at 1.7 and 2.6 times the measured."}, "notes": ["BoltzTraP2 interpolated the bands from 265 irreducible k-points. The sums over the Fermi surface are at 300 K, without spin–orbit coupling. The plasma frequency is Drude's, unscreened. All electrons are taken to have one mean free path λ, which isn't calculated. Correlations that make electrons heavier are left out."], "structure": {"cell": {"a": 3.526, "b": 19.331, "c": 4.317}, "sites": [["Sc", "4c", 0, 0.0582, 0.25], ["Zr", "4c", 0, 0.8077, 0.25], ["Pt", "4c", 0, 0.4401, 0.25], ["Pt", "4c", 0, 0.6676, 0.25]], "relaxed_in": "r²SCAN", "starting_structure": "a calculated one from the Alexandria database"}, "values": {"plasma_frequency_eV": 3.96, "rms_fermi_velocity_1e5_m_per_s": 4.5, "resistivity_times_mean_free_path_1e-16_ohm_m2": 15.3, "lowest_plasma_frequency_eV": 2.42, "highest_plasma_frequency_eV": 5.66, "resistivity_times_mean_free_path_along_best_axis_1e-16_ohm_m2": 7.68, "resistivity_times_mean_free_path_along_worst_axis_1e-16_ohm_m2": 36.0}, "ground_state": {"method": "r²SCAN", "program": "dft", "energy_above_hull_meV_per_atom": 30, "magnetic_order": "none"}, "notes_on_the_results": {"notes": ["The plasma frequency is 5.66 eV along a, 3.04 along c and 2.42 along b, with a root mean square of 3.96. On their own k-mesh, these sums have 0.55 states per eV and atom at the Fermi level.", "The resistivity times λ is 7.68 × 10⁻¹⁶ Ω m² along a, 26.2 along c and 36.0 along b, with a harmonic mean of 15.3."]}, "run_times": {"this_property": ["r²SCAN single point with band energies (8 atoms, 384 k-points, bands at 108 k-points): 16 s on 4 vCPUs (AMD EPYC).", "r²SCAN single point with band energies, 2 runs (8 atoms, 384 k-points): 9 s (bands at 265 k-points) and 11 s (bands at 320 k-points) on 16 vCPUs (AMD EPYC).", "BoltzTraP2, band interpolation and Boltzmann transport, 2 runs (8 atoms, 7 bands): 5 s (108 irreducible k-points) and 5 s (265 irreducible k-points) on 4 vCPUs (AMD EPYC).", "Together these used 7.1 vCPU-minutes."]}}